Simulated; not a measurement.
{"formula": "Na2CeInTe4", "space_group": "P2/m", "property": "band gap", "method": {"name": "HSE06, without phonons or spin–orbit coupling", "program": "dft", "known_error": "We have no test on such magnets, and in our tests on 44 magnetic insulators of 3d metals HSE06 missed the measured gap by 0.7 eV on average."}, "notes": ["Whether the gap is direct is judged in the zone of the magnetic cell, which is twice as large as the crystal's primitive cell and folds its bands.", "Spin–orbit coupling, which is left out, may narrow or close this gap.", "In our tests on 257 tellurides, it took 0.2 eV off the gap in the median, and up to 0.6.", "HSE06 with spin–orbit coupling isn't set up here for magnets.", "The remaining notes are on the crystal's structure and ground state.", "r²SCAN leaves the 4f electron of trivalent Ce at the Fermi level, which can make an insulator a metal. A partly filled 4f shell has several states in r²SCAN, and a calculation can end in one that is up to 0.1 eV per atom above the lowest.", "r²SCAN+rVV10 can give a metal moments that are too large, or that the real one lacks, and can choose the wrong order."], "caution": "The crystal's structure or ground state is in some doubt; see the notes after the results.", "values": {"band_gap_eV": 0.45, "gap_type": "indirect", "least_direct_gap_eV": 0.64, "band_gap_with_spin_orbit_eV": null}, "structure": {"cell": {"a": 7.715, "b": 4.397, "c": 7.901, "beta": 109.05}, "sites": [["Na", "1a", 0, 0, 0], ["Na", "1e", 0.5, 0.5, 0], ["Ce", "1f", 0, 0.5, 0.5], ["In", "1g", 0.5, 0, 0.5], ["Te", "2m", 0.2539, 0, 0.743], ["Te", "2n", 0.2722, 0.5, 0.2709]], "relaxed_in": "r²SCAN+rVV10", "starting_structure": "a calculated one from the Alexandria database"}, "ground_state": {"method": "r²SCAN+rVV10", "program": "dft", "energy_above_hull_meV_per_atom": 50, "band_gap_eV": 0.0, "band_gap_with_spin_orbit_eV": 0.0, "magnetic_order": "antiferromagnetic", "kind_of_order_is_decided_in_this_method": false}, "notes_on_the_results": {"notes": ["The remaining notes are on the crystal's structure and ground state.", "The magnetic order is undecided, since the lowest states are too close to rank with confidence.", "Spin–orbit coupling takes the ground state's density of states at the Fermi level from 0.42 to 0.05 per eV per atom."]}, "run_times": {"this_property": ["HSE06 single point with band energies, 3 runs (16 atoms, 30 k-points, spin-polarised): from 13 min to 16 min (both of those: bands at 11 k-points) on 32 vCPUs (Intel Xeon), summing to 44 min.", "PBEsol+U single point, 2 runs (16 atoms, 6 k-points, spin-polarised): 18 to 50 s each on 4 vCPUs (Intel Xeon).", "PBEsol+U search for the lowest filling of the orbitals (16 atoms, 6 k-points, spin-polarised, light settings): 2.7 min on 4 vCPUs (Intel Xeon).", "Together these used 24 vCPU-hours."]}}